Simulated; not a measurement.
{"molecule": "SiH3(OH)", "what": "The cross section and rate for the ionisation of silanol by electrons, with its polarisability, in the gas", "formula": "H4OSi", "ligands": {"OH": "hydroxo"}, "about": "Each species is calculated as one molecule in vacuum, in its lowest form found. Molecules are chosen to fill series, and some have never been made.", "series": ["The ions of MH3(OH), in the gas", "The ions of Si(OH)X3, in the gas", "The ions of SiH3X, in the gas", "The ions of SiHₙ(OH), in the gas", "The ions of SiH₄₋ₙ(OH)ₙ, in the gas"], "method": {"structure": "The lowest form found of the neutral, a singlet, from starts that the learned potential OrbMol-v2 proposed. It was relaxed in ωB97X-D3(BJ), in PySCF.", "cross_section": "The binary-encounter-Bethe (BEB) model of Kim and Rudd (Phys. Rev. A 50, 3954), a formula with no fitted constant, on the binding and kinetic energies of Hartree–Fock orbitals from PySCF 2.15.1. Those are in def2-TZVP. The level with the largest share (94%) of the orbital that ωB97X-D3(BJ)'s ion lacks is moved to ωB97M-V's vertical ionisation energy, as is any that lies above that, and the others keep Hartree–Fock's energies, which are often too deep. The rates depend strongly on those levels, so they're rougher than the peak. It's the total over all the ions that a collision gives, but leaves out excitation followed by autoionisation. Orbitals of like energies are listed together. Atoms beyond Ne have that basis uncontracted, and SBKJC core potentials, after Huo and Kim (Chem. Phys. Lett. 319, 576). Ionisation from those cores is left out.", "on_G₀W₀'s_levels": "The same sum, on ωB97X-D3(BJ)'s orbitals in that basis, with their binding energies from PySCF's G₀W₀ (density-fitted, by analytic continuation), and with no level moved. Each estimates a band of the photoelectron spectrum, without spin–orbit coupling, though beyond about 20 eV a real band often breaks up into satellites. Levels that DFT puts deeper than 40 eV only keep DFT's energies, and are marked so. A level's make-up is Löwdin's, in the free atoms' orbitals.", "dipole_and_polarisability": "ωB97M-V without its VV10 term, in PySCF, with all electrons in x2c-TZVPPall and diffuse functions. The polarisability is the electronic part alone, from the dipole in small static fields."}, "checks_against_measurements": ["On 13 measured peak cross sections of main-group molecules (etchants, CO2 and halides of Si, Ga, Ge and Sn), BEB on Hartree–Fock's levels is off by a mean of 1.54 Å² (20.6%), and it misses the limits that were set beforehand (20% in values, 50% in their differences, and 85% of those with the right sign). Its mean signed error is -9.8%, and its largest is 3.71 Å². Its differences between related molecules are 38% off, and 10 of the 11 that are clearly not zero have the right sign. On those 13, BEB on G₀W₀'s levels is off by 22.7%, and misses the limits too. On 7 more (alcohols, oxides of nitrogen and C2H2), which are too few to judge, the two are off by 12.5% and 20.6%, or 16.1% and 19.5% with a rough value for SiMe4.", "The rates, and the cross sections away from the peak, aren't checked.", "On 240 measured photoelectron bands up to 20 eV, of 50 small closed-shell molecules with no metal (matched in order), G₀W₀ is off by a mean of 0.24 eV (1.6%) and at most 1.0 eV, which passes the limit of 3% that was set beforehand. On 58 measured first bands of closed shells, many with heavy atoms, G₀W₀ is off by a mean of 0.15 eV (1.3%) and at most 0.5 eV, which passes the limit of 3% that was set beforehand. Radicals' aren't checked.", "On 16 measured polarisabilities (of hydrides, halides, three metallocenes and OsO4), ωB97M-V is off by a mean of 0.31 Å³ (3.6%), which passes the limit of 6% that was set beforehand, as do its trends. It had no case like this one, so this counts as unchecked."], "vertical_ionisation_energy_eV": {"ωB97M-V": 11.46, "PBE0-D3(BJ)": 11.24, "r²SCAN-D4": 11.07, "B2GP-PLYP-D3(BJ)": 11.65, "CCSD(T)": 11.69}, "Hartree–Fock_orbitals_[binding_eV,kinetic_eV,electrons]": [[12.5, 29.3, 2, "moved to the ionisation energy"], [12.9, 21.7, 2], [15.1, 45.1, 4], [17.7, 33.4, 2], [20.7, 32.2, 2], [36.6, 70.9, 2], [559.5, 794.4, 2]], "BEB_cross_section_Å²": {"12 eV": 0.0531, "15 eV": 0.541, "20 eV": 1.82, "30 eV": 3.8, "50 eV": 5.39, "70 eV": 5.75, "100 eV": 5.62, "200 eV": 4.48, "500 eV": 2.63, "1000 eV": 1.6}, "its_peak": {"eV": 76, "Å²": 5.76}, "BEB_rate_coefficient_for_Maxwellian_electrons_m³_per_s": {"kT = 2 eV": {"value": 7.6e-17, "with_the_methods'_highest_and_lowest_ionisation_energies": [7e-17, 8.9e-17]}, "kT = 3 eV": {"value": 8e-16, "with_the_methods'_highest_and_lowest_ionisation_energies": [7.6e-16, 8.9e-16]}, "kT = 5 eV": {"value": 6.3e-15, "with_the_methods'_highest_and_lowest_ionisation_energies": [6.1e-15, 6.7e-15]}, "kT = 10 eV": {"value": 3.7e-14, "with_the_methods'_highest_and_lowest_ionisation_energies": [3.6e-14, 3.8e-14]}}, "on_G₀W₀'s_levels": {"G₀W₀_levels_[binding_eV,kinetic_eV,electrons,make-up]": [[11.8, 38.8, 2, "47% O 2p, 41% H 1s"], [12.4, 28.4, 2, "51% H 1s, 24% O 2p"], [13.9, 34.9, 2, "48% O 2p, 27% Si 3p"], [14.0, 43.1, 2, "60% O 2p"], [16.7, 34.6, 2, "36% O 2p, 33% H 1s"], [19.4, 29.9, 2, "43% O 2p, 29% Si 3s"], [31.7, 71.2, 2, "72% O 2s"], [523.0, 793.8, 2, "100% O 1s", "DFT's"]], "BEB_cross_section_Å²": {"12 eV": 0.0157, "15 eV": 0.58, "20 eV": 1.96, "30 eV": 4.04, "50 eV": 5.72, "70 eV": 6.09, "100 eV": 5.96, "200 eV": 4.75, "500 eV": 2.79, "1000 eV": 1.69}, "its_peak": {"eV": 76, "Å²": 6.11}, "BEB_rate_coefficient_for_Maxwellian_electrons_m³_per_s": {"kT = 2 eV": 7.5e-17, "kT = 3 eV": 8.3e-16, "kT = 5 eV": 6.6e-15, "kT = 10 eV": 3.9e-14}, "agreement": "Its first level, at 11.79 eV, is 3% above ωB97M-V's vertical ionisation energy. Its peak is 6% above that on Hartree–Fock's levels, and its rate at kT = 3 eV is 4% above theirs."}, "in_ωB97M-V": {"dipole_moment_D": 1.3, "mean_polarisability_Å³": 4.88}, "atoms_in_ωB97X-D3(BJ)_Å": "Si 0.000 0.000 0.000; H -0.034 -1.278 -0.741; H -1.346 0.301 0.553; H 0.950 -0.099 1.138; O 0.478 1.147 -1.089; H 0.563 2.052 -0.786", "run_times": ["ωB97X-D3(BJ) relaxations of a neutral species, with its vibrations, and its single points in four functionals and with spin–orbit coupling, and its ions at that structure, its Hartree–Fock orbitals and its dipole in small fields, in PySCF (6 atoms): 51 s on 4 vCPUs (Intel Xeon).", "ωB97X-D3(BJ) single points of a neutral and its cation, with the neutral's Hartree–Fock orbitals and G0W0 levels, in PySCF (6 atoms): 23 s on 4 vCPUs (AMD EPYC)."]}